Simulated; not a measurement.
{"material": "amorphous Sn₇₇Zn₁₃W₁₀ oxide", "family": "amorphous oxide semiconductors", "design": {"base": "Sn", "second": "Zn", "second_percent": 13, "third": "W", "third_percent": 10, "fourth": null, "fourth_percent": 0}, "nominal_atomic_percent": {"O": 66.33, "Sn": 25.93, "W": 3.37, "Zn": 4.38}, "method": "One cell of this glass, which learned potentials quenched from the melt and DFT then relaxed. One cell's values scatter about the glass's. Springs kept the hot anions from pairing. So fast a quench leaves more disorder than a real glass has, and the composition may really crystallise or unmix. VASP then calculated the cells in r²SCAN+rVV10 at one k-point, without spin. A cell counts as relaxed if no force is over 0.15 eV/Å. A learned potential proposes how the ions follow a strain or a field, and directions in which it slides are pinned. That can leave one cell's modulus a fifth too high. The moduli are Voigt's averages, an upper bound. Neighbours are counted within 1.32 times the cation's usual distance to its three nearest anions, and their means are over the cations. The mean bond length averages each kind of bond's median. The formation energy is from the elements' crystals and molecules, whose runs had their own cutoff and k-meshes, with no correction. The electrons' responses are plain r²SCAN's. ε∞ is from our DFT code, by perturbation theory on a 3×3×3 mesh, with the cells as VASP had relaxed them. The ions' part of κ is VASP's, with Born charges from a finite field at one k-point. The spectrum is VASP's, of independent electrons on a 3×3×3 mesh, with the empty bands raised by HSE06's shift. Tauc's line is fitted where α is 30,000 to 200,000 per cm, and no gap is given where it ends well below the cells' lowest transitions. The index is at 633 nm, from our DFT code's ε∞, with that spectrum's dispersion.", "check_against_measurements": {"summary": "Against measurements on dense films and bulk glasses of oxides and oxynitrides, this method's mean error, and its root-mean-square error in a change, were: density 1% low and 5% (45 cases); Young's modulus 18% low and 21% (29 cases); index 1% high and 3% (34 cases); dielectric constant κ 3% low and 37% (76 cases); Tauc gap 13% low and 23% (31 cases, and 1 with no value). Over amorphous materials of all sorts, they were 1% high and 2% for 50 bond lengths, and 1% high and 13% for 53 coordination numbers. No formation energy or thermal conductivity was compared. Those cases had ε∞ from VASP's finite field at one k-point, so the index and κ with our DFT code's ε∞ haven't been compared with measurements.", "properties": {"density": {"bar": "met", "least_change_taken_as_resolved": "12%"}, "Young's modulus": {"bar": "missed, with an error in a change of 21% (23% among films), against a bar of 11% and 64% for predicting no change", "least_change_taken_as_resolved": "26%"}, "refractive index": {"bar": "missed, with an error in a change of 4.1% among films, against a bar of 3.5% and 19% for predicting no change", "least_change_taken_as_resolved": "7%"}, "dielectric constant κ": {"bar": "missed, with an error in a change of 37% (45% among films), against a bar of 15% and 90% for predicting no change", "least_change_taken_as_resolved": "57%"}, "mean bond length": {"bar": "missed, with an error in a change of 2.7% among films, against a bar of 2% and 22% for predicting no change", "least_change_taken_as_resolved": "4%"}, "mean coordination number": {"bar": "missed, with an error in a change of 13% (15% among films), against a bar of 10% and 69% for predicting no change", "least_change_taken_as_resolved": "17%"}}}, "atoms_in_the_cell": {"O": 66, "Sn": 26, "W": 3, "Zn": 5}, "density_g_per_cm3": 6.421, "mean_coordination": 5.382, "mean_bond_length_angstrom": 2.03, "formation_energy_ev_per_atom": -1.78, "static_dielectric_constant": 14.514, "refractive_index": 2.086, "electronic_dielectric_constant": 4.153, "hse06_gap_between_levels_at_gamma_ev": 2.694, "failures": ["It gave no elastic constants. They came out unstable, which this method's noise can cause."], "structure_from_the_learned_potential": {"cubic_cell_side_angstrom": 10.954, "positions_angstrom": {"O": [[0.717, 10.701, 3.747], [6.684, 5.985, 6.115], [5.788, 1.734, 5.37], [1.951, 7.502, 10.677], [7.391, 0.731, 7.613], [10.207, 9.919, 6.312], [8.517, 10.22, 9.619], [2.972, 3.068, 2.846], [1.584, 9.97, 1.076], [10.814, 6.631, 8.352], [8.797, 2.492, 10.644], [7.631, 3.377, 6.395], [6.925, 8.527, 1.254], [10.903, 2.392, 3.764], [5.473, 10.349, 9.917], [10.87, 7.235, 4.683], [10.758, 5.023, 2.063], [4.189, 9.125, 1.518], [4.767, 6.2, 1.903], [7.326, 9.478, 5.238], [7.298, 0.721, 0.477], [0.487, 3.945, 9.291], [0.797, 2.174, 0.939], [3.204, 2.965, 9.771], [5.779, 4.171, 4.191], [8.035, 6.87, 3.19], [2.279, 2.188, 5.436], [8.212, 1.204, 4.487], [6.045, 2.494, 9.629], [1.617, 7.224, 6.644], [6.527, 8.235, 8.064], [10.497, 7.679, 1.862], [8.385, 4.985, 8.542], [1.009, 4.747, 4.265], [1.972, 4.306, 6.825], [8.923, 4.57, 4.549], [10.348, 5.857, 10.714], [5.019, 3.78, 0.906], [4.994, 9.74, 6.32], [2.164, 4.825, 0.831], [1.529, 1.827, 8.035], [6.535, 10.551, 2.922], [10.516, 4.59, 6.757], [3.869, 10.921, 3.772], [7.522, 5.05, 0.345], [4.469, 1.23, 7.875], [3.699, 5.731, 4.341], [10.573, 0.938, 9.453], [5.673, 8.061, 4.019], [9.913, 10.915, 1.067], [4.433, 7.135, 6.754], [8.852, 7.214, 6.517], [9.336, 9.71, 3.405], [2.887, 8.353, 4.624], [3.402, 8.816, 8.665], [4.78, 3.78, 7.161], [2.082, 7.031, 2.634], [8.136, 7.438, 10.024], [4.553, 0.873, 0.951], [5.12, 6.155, 10.106], [7.458, 2.936, 2.332], [2.574, 5.594, 8.99], [10.559, 1.491, 6.24], [2.513, 0.365, 9.98], [0.543, 9.377, 8.601], [2.047, 10.43, 6.476]], "Sn": [[1.268, 2.119, 10.027], [0.484, 3.234, 5.525], [4.406, 1.217, 9.926], [4.0, 7.746, 2.965], [6.228, 2.306, 7.348], [0.943, 6.459, 1.014], [9.763, 6.07, 3.449], [9.927, 0.357, 4.633], [4.4, 4.405, 2.819], [3.159, 2.613, 7.149], [1.081, 3.45, 2.429], [5.663, 10.828, 4.725], [6.841, 10.078, 8.495], [3.179, 8.785, 6.632], [6.271, 7.925, 6.057], [1.85, 6.541, 4.653], [8.511, 5.22, 6.509], [7.54, 8.769, 3.244], [3.752, 4.799, 10.565], [6.919, 2.976, 0.491], [10.63, 7.995, 6.744], [0.029, 9.563, 2.239], [1.995, 9.329, 10.037], [0.427, 0.15, 7.558], [5.867, 10.242, 1.029], [7.404, 2.995, 4.3]], "W": [[9.052, 0.664, 10.655], [8.686, 5.822, 10.1], [1.0, 5.224, 8.185]], "Zn": [[4.705, 7.341, 8.72], [3.139, 10.835, 1.958], [2.31, 0.374, 4.745], [4.946, 5.189, 5.797], [6.241, 6.749, 0.718]]}}, "structure_relaxed_by_dft": {"cubic_cell_side_angstrom": 10.91, "positions_angstrom": {"O": [[0.718, 10.641, 3.749], [6.647, 5.92, 6.063], [5.722, 1.766, 5.37], [1.939, 7.466, 10.64], [7.351, 0.72, 7.515], [10.147, 9.882, 6.288], [8.427, 10.207, 9.542], [2.943, 2.985, 2.8], [1.588, 9.931, 1.09], [10.717, 6.619, 8.332], [8.768, 2.497, 10.554], [7.622, 3.35, 6.375], [6.912, 8.489, 1.227], [10.816, 2.353, 3.759], [5.453, 10.33, 9.866], [10.807, 7.214, 4.664], [10.692, 4.974, 2.049], [4.178, 9.097, 1.489], [4.7, 6.172, 1.889], [7.314, 9.421, 5.226], [7.275, 0.753, 0.499], [0.505, 3.938, 9.226], [0.726, 2.166, 0.915], [3.194, 2.968, 9.743], [5.744, 4.139, 4.136], [7.963, 6.808, 3.155], [2.266, 2.186, 5.39], [8.123, 1.169, 4.488], [6.033, 2.519, 9.578], [1.589, 7.156, 6.646], [6.514, 8.158, 8.049], [10.42, 7.625, 1.85], [8.317, 4.957, 8.508], [0.994, 4.715, 4.237], [1.976, 4.304, 6.79], [8.9, 4.539, 4.539], [10.357, 5.766, 10.663], [5.03, 3.758, 0.908], [5.009, 9.719, 6.342], [2.182, 4.804, 0.862], [1.537, 1.819, 7.987], [6.503, 10.498, 2.911], [10.479, 4.609, 6.729], [3.889, 10.853, 3.781], [7.526, 5.09, 0.361], [4.453, 1.227, 7.849], [3.647, 5.667, 4.322], [10.53, 0.941, 9.387], [5.645, 8.005, 4.008], [9.873, 10.804, 1.022], [4.414, 7.096, 6.715], [8.774, 7.198, 6.47], [9.286, 9.671, 3.382], [2.869, 8.318, 4.629], [3.403, 8.768, 8.652], [4.757, 3.793, 7.16], [2.038, 7.045, 2.638], [8.225, 7.469, 9.965], [4.546, 0.892, 0.963], [5.147, 6.108, 10.067], [7.555, 2.966, 2.32], [2.584, 5.597, 8.96], [10.491, 1.495, 6.228], [2.508, 0.378, 9.955], [0.535, 9.339, 8.585], [2.035, 10.384, 6.467]], "Sn": [[1.26, 2.122, 9.975], [0.469, 3.223, 5.515], [4.393, 1.24, 9.9], [3.967, 7.739, 2.949], [6.215, 2.33, 7.358], [0.938, 6.419, 1.017], [9.708, 6.039, 3.421], [9.871, 0.369, 4.606], [4.341, 4.367, 2.798], [3.157, 2.605, 7.099], [1.049, 3.405, 2.42], [5.691, 10.811, 4.736], [6.75, 10.034, 8.388], [3.184, 8.755, 6.625], [6.272, 7.859, 6.037], [1.829, 6.509, 4.651], [8.472, 5.197, 6.491], [7.5, 8.718, 3.222], [3.754, 4.792, 10.529], [6.938, 2.994, 0.494], [10.56, 7.961, 6.722], [0.032, 9.5, 2.24], [1.999, 9.295, 10.014], [0.416, 0.153, 7.535], [5.857, 10.21, 1.014], [7.376, 2.992, 4.284]], "W": [[9.013, 0.657, 10.584], [8.694, 5.826, 10.042], [1.008, 5.242, 8.136]], "Zn": [[4.703, 7.279, 8.684], [3.134, 10.829, 1.97], [2.316, 0.359, 4.725], [4.898, 5.156, 5.765], [6.227, 6.704, 0.761]]}}, "run_times": ["r²SCAN response to a field in our DFT code, 4 runs (98 to 102 atoms): 29 to 46 s each on one H100."]}